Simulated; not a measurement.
{"formula": "LaAu4Zn2Al", "space_group": "R-3m", "property": "relaxed structure and formation energy", "method": {"name": "r²SCAN", "program": "our DFT code", "known_error": "On alloys and other crystals with few anions or none in our tests, it missed measured formation enthalpies by 0.05 eV per atom and volumes by 1.5% on average. Its competing phases and elements may have used any of our builds. Put on one zero, their energies agreed within 0.13 meV per atom in nine of ten, but about one magnetic run in fifty ended in another state."}, "notes": ["A learned potential took the relaxation's first steps, and DFT finished it. No distortion of lower symmetry was looked for, except any that an order of spins or orbitals brings, so the crystal may be unstable against one.", "The values with spin–orbit coupling rest on a further run, with no atom moved. All the others leave it out. In our tests on six compounds, our DFT code and VASP differed by 0.01 eV per atom on average in the coupling's effect on the formation energy.", "The hull is built from a list of measured and predicted phases of these elements, in the same method. Most of those were relaxed by a learned potential and then loosely by DFT, which in a few left the potential's cell as it was.", "In our tests the cohesive energies of 22 transition metals missed by 0.4 eV per atom on average, and a compound carries its elements' errors in proportion.", "The states at the Fermi level are averaged over about 0.1 eV.", "A label such as Au1 counts that element's sites, in the structure's order.", "The formation energy is relative to double hcp La, fcc Au, hcp Zn and fcc Al.", "Our list of phases has no other structure of this formula, so none was compared."], "values": {"formation_energy_eV_per_atom": -0.515, "energy_above_hull_meV_per_atom": 69, "cohesive_energy_eV_per_atom": 3.53, "band_gap_eV": 0.0, "states_at_fermi_level_per_eV_per_atom": 0.32, "unenhanced_sommerfeld_coefficient_mJ_per_K2_per_mol_of_atoms": 0.76, "density_g_per_cm3": 11.73, "volume_Å3_per_atom": 19.19, "magnetic_order": "none", "formation_energy_with_spin_orbit_eV_per_atom": -0.53, "band_gap_with_spin_orbit_eV": 0.0, "states_at_fermi_level_with_spin_orbit_per_eV_per_atom": 0.34, "dimensions_of_bonding": 3, "is_polar": false, "nearest_neighbours_Å": {"Au–Zn": 2.63, "Au–Al": 2.67, "La–Au": 3.16}, "neighbours": {"La": "6 Au at 3.16 Å and 6 Zn at 3.56 Å", "Au1": "3 Al at 2.69 Å, 4 Zn (3 at 2.82 and 1 at 2.90 Å) and 6 Au (3 at 3.07 and 3 at 3.13 Å)", "Au2": "3 Zn at 2.63 Å, 1 Al at 2.67 Å, 3 Au at 3.13 Å and 3 La at 3.16 Å", "Zn": "7 Au (3 at 2.63, 3 at 2.82 and 1 at 2.90 Å), 3 Al at 3.28 Å and 3 La at 3.56 Å", "Al": "8 Au (2 at 2.67 and 6 at 2.69 Å) [cube]"}, "lowest_mixture_of_other_formulas": [{"formula": "La2Au6Al3", "space_group": "R-3c", "share_of_atoms": 0.458, "formation_energy_eV_per_atom": -0.79, "structure_is_by_analogy": true}, {"formula": "LaAu4Zn2", "space_group": "I4/mmm", "share_of_atoms": 0.208, "formation_energy_eV_per_atom": -0.572, "structure_is_by_analogy": true}, {"formula": "LaAu4Zn9", "space_group": "I4/mcm", "share_of_atoms": 0.167, "formation_energy_eV_per_atom": -0.386, "structure_is_by_analogy": true}, {"formula": "AuZn", "space_group": "P2_13", "share_of_atoms": 0.167, "formation_energy_eV_per_atom": -0.232, "structure_is_by_analogy": true}], "energy_above_that_mixture_meV_per_atom": 69}, "structure": {"cell": {"a": 4.425, "c": 27.164}, "sites": [["La", "3a", 0, 0, 0], ["Au", "6c", 0, 0, 0.1353], ["Au", "6c", 0, 0, 0.4018], ["Zn", "6c", 0, 0, 0.2422], ["Al", "3b", 0, 0, 0.5]], "relaxed_in": "r²SCAN", "before_relaxation": {"source": "a calculated one from the Alexandria database", "space_group": "R-3m", "cell": {"a": 4.494, "c": 26.936}, "sites": [["La", "3a", 0, 0, 0], ["Au", "6c", 0, 0, 0.1348], ["Au", "6c", 0, 0, 0.4002], ["Zn", "6c", 0, 0, 0.2443], ["Al", "3b", 0, 0, 0.5]]}}, "notes_on_the_results": {"notes": ["The AuZn in the mixture lies 10 meV per atom below a measured form, which is in space group Pm-3m (COD 1510322).", "No lower state came from starting with parallel spins."]}, "run_times": {"relaxation_and_ground_state": ["The learned potential PET-MAD, first guess at the structure, which DFT may not use (8 atoms): 13 s on 4 vCPUs (AMD EPYC).", "Our DFT code, r²SCAN single point, 5 runs (8 atoms): from 7 s (256 k-points, light settings) to 17 s (722 k-points) on 4 vCPUs (AMD EPYC), summing to 57 s.", "Our DFT code, r²SCAN relaxation, 2 runs (8 atoms): 11 s (722 k-points, 4 steps) and 12 s (338 k-points, 6 steps) on 16 vCPUs (AMD EPYC).", "Our DFT code, r²SCAN single point with band energies (8 atoms, 392 k-points, bands at 156 k-points): 9 s on 16 vCPUs (AMD EPYC).", "Our DFT code, r²SCAN single point with density of states (8 atoms, 196 k-points, 1,568-point k-mesh for the density of states): 10 s on 16 vCPUs (AMD EPYC).", "Our DFT code, r²SCAN+SOC single point with density of states (8 atoms, 196 k-points, 1,568-point k-mesh for the density of states): 13 s on 16 vCPUs (AMD EPYC).", "Together these used 19 vCPU-minutes."]}}